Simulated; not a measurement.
{"fragment": "NH3", "formula": "H3N", "covered_by": "C2H5*, 4 in the cell, or 3.9 a nm²", "face": "Ru(0001)", "about": "Part of a network of reactions for the thermal atomic layer deposition of Ru on itself. The slab was cut from the crystal at rev-vdW-DF2's lattice (a = 2.711, c = 4.276 Å), and is 6.4 Å thick, with its lowest 50% of atoms held. In rev-vdW-DF2's tests of this slab with Cl, CO and an adatom, a finer k-mesh than the energies' moved an energy of adsorption by up to 0.01 eV (0.5%), a wider cell (where the site was the same) by 0.01 eV (0.6%), and more held layers by 0.07 eV (3.3%), where the percentages are of those energies' mean size.", "method": "Plane-wave PAW DFT in our DFT code. rev-vdW-DF2 made the structures and vibrations, from starts that learned potentials proposed, and r²SCAN+rVV10, optB88-vdW and RPBE are single points on those structures. optB88-vdW is close kin to rev-vdW-DF2, so their agreement shows little. RPBE has no dispersion, so it binds large fragments too weakly, to the slab and to each other. A star marks what is adsorbed. Energies are electronic, with no zero-point energy unless they say so. PET-MAD ran with D3 dispersion. The slab is Ru64, with its lowest 32 atoms held, in a cell of 1.02 nm² by 22.5 Å, with a dipole correction. Its k-mesh is 2×2 shifted for structures and 3×3 shifted for energies, which are extrapolated from a Gaussian smearing of 0.2 eV. Each energy had a search for lower electronic states. rev-vdW-DF2's also tested for a magnet, and the other methods have spin only where it found one. In a bond or a structure the slab's atoms are marked (s) and the layer's (l), and z is from the slab's highest atom under the layer alone. Atoms count as bonded within 1.22 times the sum of their covalent radii plus 0.1 Å, and hollows of different stacking aren't told apart. Wavenumbers are with the slab held still, so by the reduced mass the stretch of a bond to one of its atoms is too low, by up to about half where that atom is much the lighter. The layer is held still too, so the stretch of a heavy atom's bond to one of its light atoms can be several times too low. The layer's copies are spectators, and whatever the equation names is added to them. Every structure has that same count, which stay whole on the slab but are arranged anew, and its energy is taken against the layer alone, as its own search arranged it, which needn't be the lowest way. What is added can squeeze the spectators into the rest of a small cell, which can cost more than on a wide face at this coverage. Only a metal atom that is added, bare or in a complex, may bond to spectators, and not if one of its ligands is their like. Any other bond to one counts as another species, and so as another step. Whether such a layer would form, or last at a process's temperature, isn't tested here.", "the_layer_alone_in_rev-vdW-DF2": {"copies_by_their_bonds": {"C to 3 Ru; H to 1 Ru (×2)": 3, "C to 2 Ru; H to 1 Ru": 1}}, "known_errors": ["Against 9 binding energies of H, O and small molecules on Ru, Rh and Ir, derived from measurements, the mean absolute error was 0.33 eV (29% of the mean size) in rev-vdW-DF2, 0.49 (43%) in r²SCAN+rVV10, 0.33 (29%) in optB88-vdW and 0.29 (25%) in RPBE. In rev-vdW-DF2, all of them were too strong. RPBE's error is mostly that of NH₃ and two alkanes, which it binds too weakly or not at all. In rev-vdW-DF2, 7 differences between them of over 0.2 eV (0.61 on average) were 25% off, and 100% had the right sign. So rev-vdW-DF2 missed our pass mark (0.2 eV and 25%, with differences under 50% off and 85% right in sign). Trends between faces are barely tested. No measured case had a halogen, a precursor or a large ligand, or was on Mo or a compound.", "That check is of clean faces. Among spectators only two values were checked, water's binding among O on Ru and CO's barrier to burning among O on Rh (with 0.44 of a layer, against the measured 0.5), and the mean absolute error was 0.18 eV (20% of the mean size) in rev-vdW-DF2, 0.33 (37%) in r²SCAN+rVV10, 0.18 (21%) in optB88-vdW and 0.27 (30%) in RPBE. These are too few for a pass.", "A lower arrangement may exist. A fragment that is no step's reactant has seldom had such a start.", "Of 161 random states and tops on covered faces, a search twice as long from another seed found one lower by over 0.1 eV for 29 (18%), by 1.12 eV at most, and only a higher one for 25. It found one for 1 of the 2 that had none.", "In 14 random cases with no spin in the narrower cells, VASP's r²SCAN+rVV10 gave the saddles' heights over their two ends within 0.008 eV of this program's on average (1.0% of their mean size), and 0.04 eV at worst."], "search": "The learned potential PET-MAD relaxed 72 starts, and then 32 changes to the lowest. Another learned potential relaxed the lowest again. DFT relaxed 5 of the proposed structures.", "reaction": "NH3(g) → NH3*", "its_energy_eV": {"covered": {"rev-vdW-DF2": -0.72, "r²SCAN+rVV10": -0.83, "optB88-vdW": -0.77, "RPBE": -0.05, "range": "0.78 eV, 132% of their mean size (0.11 eV without RPBE)", "signs": "agree"}, "clean": {"rev-vdW-DF2": -1.19, "r²SCAN+rVV10": -1.3, "optB88-vdW": -1.17, "RPBE": -0.64}}, "rise_from_the_clean_face_eV": {"rev-vdW-DF2": 0.47, "r²SCAN+rVV10": 0.48, "optB88-vdW": 0.39, "RPBE": 0.59, "range": "0.20 eV, 41% of their mean size (0.09 eV without RPBE)", "signs": "agree"}, "in_rev-vdW-DF2": {"bonded": "N to 1 Ru", "bonded_on_the_clean_face": "N to 1 Ru", "bonds_to_the_slab_Å": {"N1–Ru(s)": [2.21]}, "own_bonds_Å": {"N1–H2": 1.02, "N1–H3": 1.02, "N1–H4": 1.02}, "bader_charge_e": 0.1, "bader_charges_e": {"N1": -1.01, "H2": 0.37, "H3": 0.37, "H4": 0.37}, "work_function_eV": {"the_layer_alone": 3.75, "with_it": 3.32}, "wavenumbers_cm-1": "104 126 130 333 545 550 1082 1565 1566 3290 3419 3423", "to_the_nearest_spectators_Å": ["H4–H(l) 2.61", "H3–H(l) 2.63", "H3–H(l) 2.68"], "structure_Å": "N1 0.00 0.00 2.19; H2 0.73 0.64 2.53; H3 -0.91 0.31 2.54; H4 0.19 -0.95 2.53; Ru(s) -0.02 -0.01 -0.02; H(l) 2.66 -1.72 2.91; H(l) -2.89 -1.41 2.85; H(l) -1.51 2.82 1.80"}, "run_times": ["a search for a fragment's layers with the learned potential PET-MAD (141 atoms): 2,943 s on 16 vCPUs (AMD EPYC).", "anneals by molecular dynamics, and relaxations with a learned potential, and not DFT (92 atoms): 101 s on one shared H100.", "relaxations with a learned potential, and not DFT, 2 runs (92 to 96 atoms): 2 s each on one shared H100.", "rev-vdW-DF2 relaxation of a slab in our DFT code, 9 runs (92 to 96 atoms): 70 to 723 s each on 16 vCPUs (AMD EPYC, Intel Xeon).", "rev-vdW-DF2 single point on a slab in our DFT code, with a search for lower electronic states, 4 runs (92 to 96 atoms): 20 to 364 s each on 16 vCPUs (AMD EPYC, Intel Xeon).", "a search for a fragment's poses with the learned potential PET-MAD (68 atoms): 71 s on 16 vCPUs (AMD EPYC).", "a search for a fragment's poses among spectators with the learned potential PET-MAD (96 atoms): 423 s on 16 vCPUs (AMD EPYC).", "r²SCAN+rVV10 single point on a slab in our DFT code, with a search for lower electronic states, 2 runs (92 to 96 atoms): 129 to 189 s each on 16 vCPUs (AMD EPYC).", "optB88-vdW single point on a slab in our DFT code, with a search for lower electronic states, 2 runs (92 to 96 atoms): 48 to 54 s each on 16 vCPUs (AMD EPYC).", "RPBE single point on a slab in our DFT code, with a search for lower electronic states, 2 runs (92 to 96 atoms): 35 to 134 s each on 16 vCPUs (AMD EPYC, Intel Xeon).", "rev-vdW-DF2 force constants of an adsorbate by finite differences in our DFT code (96 atoms): 426 s on 16 vCPUs (AMD EPYC)."]}